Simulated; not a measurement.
{"material": "RuAl(110) on Sr-ended SrHfO₃(101) (orthorhombic perovskite structure)", "family": "metal films on oxides and halides", "design": {"metal": "RuAl(110)", "substrate": "SrHfO3(101):Sr"}, "interface": "RuAl(110) on Sr-ended SrHfO₃(101) (orthorhombic perovskite structure)", "metal_structure": "caesium chloride", "model": "A clean film on a clean face, at 0 K. It is strained to a common cell with at least six of its atoms to a layer, and never to a smaller one or a multiple of that, even where the two lattices match, so it usually meets the face at many different sites. The work of adhesion is the work to part them, or twice the metal's surface energy if that is less. The contact angle follows from it by the Young–Dupré equation.", "method": "r²SCAN+rVV10 with PAW at 450 eV, in the DFT code. The learned potential PET-MAD searched for the face's reconstruction and the film's placing, and DFT relaxed the lowest that it found, with the ceramic's lower half held and the film's outer layers rigid. There is no dipole correction. Each material's crystal and surface energy, and an insulator's band edges, were calculated once beforehand, and aren't among this design's timed runs.", "check_against_measurements": {"summary": "The work of adhesion was compared with published wetting, mostly read at second hand (Harding 1970, Ogino 1973, Li 1992, Gladkikh 2015, and others). Nearly all is of liquid drops, whose works were divided by 0.78, the median ratio of the liquids' measured tensions to the calculated surface energies. On 46 pairs, changes were 0.73 J/m² off, against 0.84 for predicting none, but changes of substrate alone were no better than predicting none, and Fe, Co and Ni on silica came out about 1 J/m² too low. So the least change is supported only for a change of metal. A single contact angle, fitted to all pairs, does better, at 0.60. Pairs that reacted in the laboratory were left out, though some are allowed here, such as Ti on MgO. The angle was not scored, and the height and the barrier are unchecked. Three pairs that were found later, on Y₂O₃ and BaTiO₃, were missed by 0.4 to 0.6 J/m², and leave those figures nearly as they are. Only 16 of the listed crystals were compared, so the rest are unchecked, as are films of Sb, Bi and compounds.", "properties": {"work of adhesion": {"bar": "missed, with an error in a change of 0.73 J/m² where at most 0.45 was allowed, and 73% of signs right where 80% were needed", "least_change_taken_as_resolved": "0.8 J/m²"}}, "failed": {"a work of adhesion's change between two substrates": "an error in a change of 0.68 J/m², against a bar of 0.45 and 0.60 for predicting no change"}}, "known_limit": "The work to part is the strained film's, while the metal's surface energy is the unstrained one. The contact angle, the cap on the work of adhesion and any interface energy therefore mix the two, and may be biased where the strain changes the film's area by over 5%, as it does in this cell. The size of that bias wasn't calculated.", "warnings": ["This face's ending names its highest atoms, or an ionic crystal's highest cation, which needn't make up its whole outer plane.", "The film is perfectly ordered, and none of its elements is let gather at a face. Its contact angle is only formal.", "To fit the cell, the film is strained by over 7% in one direction, far more than a thick film would hold. The work to part is that strained film's, while the metal's surface energy, which sets the contact angle and caps the work of adhesion, is the unstrained one."], "work_of_adhesion_J_per_m2": 1.11, "work_to_part_J_per_m2": 1.11, "work_to_part_before_sides_relax_J_per_m2": 1.89, "work_to_part_by_PET_MAD_J_per_m2": 0.81, "contact_angle_degrees": 126, "metal_surface_energy_J_per_m2": 2.7, "ceramic_surface_energy_mean_of_both_faces_J_per_m2": 1.5, "first_layer_above_highest_ceramic_atom_angstrom": 2.24, "first_layer_to_nearest_ceramic_atom": {"Al–O": {"least_angstrom": 1.81, "mean_angstrom": 2.56}, "Al–Hf": {"least_angstrom": 3.89, "mean_angstrom": 4.51}, "Al–Sr": {"least_angstrom": 3.24, "mean_angstrom": 3.42}, "Ru–O": {"least_angstrom": 3.15, "mean_angstrom": 3.52}, "Ru–Hf": {"least_angstrom": 5.07, "mean_angstrom": 5.25}, "Ru–Sr": {"least_angstrom": 2.9, "mean_angstrom": 3.08}}, "in_the_top_angstrom_of_a_cell_of_the_bare_face": "4 O and 4 Sr", "area_angstrom2": 132.8, "film_principal_strains": [0.0936, -0.0314], "angle_as_laid_between_film_shortest_in_plane_bond_and_face_shortest_repeat_degrees": 38.6, "k_mesh": [3, 2, 1], "electron_barrier_with_HSE06_edges_eV": 2.36, "ceramic_HSE06_gap_on_its_mesh_eV": 5.88, "barrier_range_over_the_middle_atoms_eV": 0.61, "barrier_definition": "The bulk's HSE06 conduction edge, lined up on the electrostatic potential at the slab's middle atoms, less the slab's r²SCAN+rVV10 Fermi level. The range is the span of those atoms' line-ups. That span is between single sites of a thin, relaxed slab, and isn't the mean's error. In 173 test designs the innermost atoms alone moved the mean by at most about 0.25 eV.", "bulk_HSE06_and_r2SCAN_edges_seconds_on_16_CPUs": 79, "crystals": ["SrHfO₃ is indexed in Pnma, with a = 5.781 Å, b = 8.139 Å, c = 5.754 Å, as DFT relaxed it. It started from the Materials Project's entry mp-3378, which PET-MAD relaxed first.", "RuAl is indexed in Pm-3m, with a = 2.977 Å, as DFT relaxed it. It started from the Crystallography Open Database's entry 1527371, which PET-MAD relaxed first."], "structure_relaxed_by_PET_MAD": {"cell_angstrom": [[-8.156, 0.0, 0.0], [0.0, -16.279, 0.0], [0.0, 0.0, 30.408]], "elements": ["O", "O", "O", "O", "O", "O", "O", "O", "Hf", "Hf", "Hf", "Hf", "Hf", "Hf", "Hf", "Hf", "O", "O", "O", "O", "O", "O", "O", "O", "Sr", "Sr", "Sr", "Sr", "O", "O", "O", "O", "O", "O", "O", "O", "Sr", "Sr", "Sr", "Sr", "O", "O", "O", "O", "O", "O", "O", "O", "Hf", "Hf", "Hf", "Hf", "Hf", "Hf", "Hf", "Hf", "O", "O", "O", "O", "O", "O", "O", "O", "Sr", "Sr", "Sr", "Sr", "O", "O", "O", "O", "O", "O", "O", "O", "Sr", "Sr", "Sr", "Sr", "O", "O", "O", "O", "O", "O", "O", "O", "Hf", "Hf", "Hf", "Hf", "Hf", "Hf", "Hf", "Hf", "O", "O", "O", "O", "O", "O", "O", "O", "Sr", "Sr", "Sr", "Sr", "O", "O", "O", "O", "O", "O", "O", "O", "Sr", "Sr", "Sr", "Sr", "Al", "Al", "Al", "Al", "Al", "Al", "Al", "Al", "Al", "Al", "Ru", "Ru", "Ru", "Ru", "Ru", "Ru", "Ru", "Ru", "Ru", "Ru", "Al", "Al", "Al", "Al", "Al", "Al", "Al", "Al", "Al", "Al", "Ru", "Ru", "Ru", "Ru", "Ru", "Ru", "Ru", "Ru", "Ru", "Ru", "Al", "Al", "Al", "Al", "Al", "Al", "Al", "Al", "Al", "Al", "Ru", "Ru", "Ru", "Ru", "Ru", "Ru", "Ru", "Ru", "Ru", "Ru", "Al", "Al", "Al", "Al", "Al", "Al", "Al", "Al", "Al", "Al", "Ru", "Ru", "Ru", "Ru", "Ru", "Ru", "Ru", "Ru", "Ru", "Ru"], "positions_angstrom": [[-6.122, -6.101, 5.5], [-6.122, -14.24, 5.5], [-4.033, -4.011, 5.71], [-4.033, -12.15, 5.71], [-4.033, -0.052, 5.711], [-4.033, -8.192, 5.711], [-1.865, -2.032, 5.634], [-1.865, -10.171, 5.634], [-6.05, -8.076, 5.914], [-6.05, -16.215, 5.914], [-2.015, -8.168, 5.94], [-2.015, -0.028, 5.94], [-2.015, -4.036, 5.939], [-2.015, -12.176, 5.939], [-6.05, -4.127, 5.914], [-6.05, -12.266, 5.914], [-2.011, -6.102, 6.118], [-2.011, -14.241, 6.118], [-8.111, -8.092, 6.132], [-8.111, -16.231, 6.132], [-8.111, -4.111, 6.132], [-8.111, -12.25, 6.132], [-6.13, -2.032, 6.062], [-6.13, -10.171, 6.062], [-4.105, -2.033, 7.646], [-4.105, -10.172, 7.646], [-8.143, -2.033, 7.68], [-8.143, -10.172, 7.68], [-5.843, -4.383, 7.849], [-5.843, -12.522, 7.849], [-5.844, -7.82, 7.849], [-5.844, -15.959, 7.849], [-2.254, -0.288, 7.866], [-2.254, -8.427, 7.866], [-2.255, -3.78, 7.866], [-2.255, -11.919, 7.866], [-8.049, -6.101, 7.774], [-8.049, -14.241, 7.774], [-3.907, -6.102, 7.86], [-3.907, -14.242, 7.86], [-1.764, -6.104, 9.518], [-1.764, -14.243, 9.518], [-8.105, -3.754, 9.659], [-8.105, -11.894, 9.659], [-8.106, -0.316, 9.66], [-8.106, -8.455, 9.66], [-5.722, -2.034, 9.631], [-5.722, -10.173, 9.631], [-1.977, -8.132, 9.923], [-1.977, -16.271, 9.923], [-6.075, -8.134, 9.916], [-6.075, -16.273, 9.916], [-6.074, -4.074, 9.916], [-6.074, -12.213, 9.916], [-1.978, -4.076, 9.923], [-1.978, -12.216, 9.923], [-6.416, -6.104, 10.115], [-6.416, -14.244, 10.115], [-4.029, -7.838, 10.154], [-4.029, -15.977, 10.154], [-4.029, -4.371, 10.154], [-4.029, -12.51, 10.154], [-2.215, -2.035, 10.237], [-2.215, -10.174, 10.237], [-0.026, -2.022, 11.807], [-0.014, -10.182, 11.805], [-4.141, -2.039, 11.842], [-4.146, -10.179, 11.843], [-1.79, -4.364, 11.956], [-1.711, -12.478, 11.971], [-1.762, -7.847, 11.95], [-1.708, -15.959, 11.93], [-6.297, -0.368, 11.92], [-6.251, -8.388, 11.985], [-6.234, -3.819, 11.998], [-6.287, -11.858, 11.92], [-3.94, -6.094, 11.986], [-3.88, -14.254, 11.99], [-8.045, -6.091, 12.058], [-8.018, -14.247, 12.047], [-5.757, -6.112, 13.82], [-5.839, -14.244, 13.579], [-4.024, -3.778, 13.959], [-3.969, -11.891, 13.731], [-3.995, -0.284, 13.663], [-4.02, -8.436, 13.915], [-1.631, -2.057, 13.765], [-1.611, -10.15, 13.789], [-6.074, -8.157, 14.031], [-6.035, -0.008, 13.987], [-6.08, -4.046, 14.069], [-6.026, -12.22, 13.988], [-1.982, -8.136, 13.995], [-1.974, -16.27, 14.017], [-1.981, -4.063, 14.011], [-1.953, -12.189, 14.024], [-2.303, -6.104, 14.108], [-2.254, -14.213, 14.238], [-8.084, -7.835, 14.162], [-8.074, -16.001, 14.194], [-8.091, -4.4, 14.124], [-8.075, -12.464, 14.236], [-6.277, -2.053, 14.39], [-6.262, -10.162, 14.297], [-4.089, -1.882, 15.921], [-4.167, -10.262, 15.872], [-0.115, -1.905, 15.93], [-0.009, -10.182, 15.867], [-6.034, -4.482, 16.226], [-5.727, -12.461, 15.948], [-5.997, -7.958, 16.265], [-5.741, -15.981, 15.946], [-2.165, -0.356, 15.974], [-2.036, -8.178, 16.082], [-2.005, -4.064, 16.127], [-2.097, -11.754, 16.137], [-8.105, -6.091, 15.922], [-7.84, -14.249, 15.984], [-4.079, -6.122, 15.855], [-4.032, -14.265, 15.99], [-6.037, -8.001, 18.152], [-10.199, -8.01, 17.891], [-6.13, -11.114, 18.769], [-10.202, -11.515, 18.008], [-6.116, -14.45, 18.86], [-10.192, -14.399, 18.806], [-6.126, -17.648, 18.795], [-10.195, -17.636, 18.766], [-6.074, -20.776, 18.098], [-10.194, -20.645, 17.948], [-8.426, -6.233, 18.843], [-3.792, -6.222, 18.837], [-8.371, -9.646, 18.845], [-3.878, -9.643, 18.838], [-8.104, -12.807, 18.758], [-4.146, -12.8, 18.735], [-8.154, -16.039, 18.741], [-4.086, -16.048, 18.71], [-8.157, -19.257, 18.796], [-4.074, -19.243, 18.797], [-8.123, -7.899, 20.797], [-4.116, -7.902, 20.79], [-8.154, -11.205, 20.812], [-4.096, -11.205, 20.801], [-8.178, -14.418, 20.787], [-4.073, -14.418, 20.767], [-8.168, -17.642, 20.795], [-4.081, -17.634, 20.788], [-8.136, -20.887, 20.797], [-4.107, -20.887, 20.795], [-6.121, -6.268, 20.368], [-10.198, -6.265, 20.688], [-6.124, -9.472, 20.646], [-10.195, -9.532, 20.658], [-6.127, -12.781, 20.794], [-10.21, -12.756, 20.709], [-6.125, -16.043, 20.792], [-10.208, -16.034, 20.765], [-6.121, -19.313, 20.721], [-10.2, -19.313, 20.722], [-6.124, -7.897, 22.802], [-10.202, -7.897, 22.802], [-6.124, -11.153, 22.802], [-10.202, -11.153, 22.802], [-6.124, -14.409, 22.802], [-10.202, -14.409, 22.802], [-6.124, -17.664, 22.802], [-10.202, -17.664, 22.802], [-6.124, -20.92, 22.802], [-10.202, -20.92, 22.802], [-8.162, -6.269, 22.803], [-4.084, -6.269, 22.803], [-8.162, -9.525, 22.803], [-4.084, -9.525, 22.803], [-8.162, -12.781, 22.803], [-4.084, -12.781, 22.803], [-8.162, -16.036, 22.803], [-4.084, -16.036, 22.803], [-8.162, -19.292, 22.803], [-4.084, -19.292, 22.803], [-8.162, -7.897, 24.908], [-4.084, -7.897, 24.908], [-8.162, -11.153, 24.908], [-4.084, -11.153, 24.908], [-8.162, -14.409, 24.908], [-4.084, -14.409, 24.908], [-8.162, -17.664, 24.908], [-4.084, -17.664, 24.908], [-8.162, -20.92, 24.908], [-4.084, -20.92, 24.908], [-6.124, -6.269, 24.908], [-10.202, -6.269, 24.908], [-6.124, -9.525, 24.908], [-10.202, -9.525, 24.908], [-6.124, -12.781, 24.908], [-10.202, -12.781, 24.908], [-6.124, -16.036, 24.908], [-10.202, -16.036, 24.908], [-6.124, -19.292, 24.908], [-10.202, -19.292, 24.908]]}, "structure_relaxed_by_DFT": {"cell_angstrom": [[-8.156, 0.0, 0.0], [0.0, -16.279, 0.0], [0.0, 0.0, 30.408]], "elements": ["O", "O", "O", "O", "O", "O", "O", "O", "Hf", "Hf", "Hf", "Hf", "Hf", "Hf", "Hf", "Hf", "O", "O", "O", "O", "O", "O", "O", "O", "Sr", "Sr", "Sr", "Sr", "O", "O", "O", "O", "O", "O", "O", "O", "Sr", "Sr", "Sr", "Sr", "O", "O", "O", "O", "O", "O", "O", "O", "Hf", "Hf", "Hf", "Hf", "Hf", "Hf", "Hf", "Hf", "O", "O", "O", "O", "O", "O", "O", "O", "Sr", "Sr", "Sr", "Sr", "O", "O", "O", "O", "O", "O", "O", "O", "Sr", "Sr", "Sr", "Sr", "O", "O", "O", "O", "O", "O", "O", "O", "Hf", "Hf", "Hf", "Hf", "Hf", "Hf", "Hf", "Hf", "O", "O", "O", "O", "O", "O", "O", "O", "Sr", "Sr", "Sr", "Sr", "O", "O", "O", "O", "O", "O", "O", "O", "Sr", "Sr", "Sr", "Sr", "Al", "Al", "Al", "Al", "Al", "Al", "Al", "Al", "Al", "Al", "Ru", "Ru", "Ru", "Ru", "Ru", "Ru", "Ru", "Ru", "Ru", "Ru", "Al", "Al", "Al", "Al", "Al", "Al", "Al", "Al", "Al", "Al", "Ru", "Ru", "Ru", "Ru", "Ru", "Ru", "Ru", "Ru", "Ru", "Ru", "Al", "Al", "Al", "Al", "Al", "Al", "Al", "Al", "Al", "Al", "Ru", "Ru", "Ru", "Ru", "Ru", "Ru", "Ru", "Ru", "Ru", "Ru", "Al", "Al", "Al", "Al", "Al", "Al", "Al", "Al", "Al", "Al", "Ru", "Ru", "Ru", "Ru", "Ru", "Ru", "Ru", "Ru", "Ru", "Ru"], "positions_angstrom": [[-6.122, -6.101, 5.5], [-6.122, -14.24, 5.5], [-4.033, -4.011, 5.71], [-4.033, -12.15, 5.71], [-4.033, -0.052, 5.711], [-4.033, -8.192, 5.711], [-1.865, -2.032, 5.634], [-1.865, -10.171, 5.634], [-6.05, -8.076, 5.914], [-6.05, -16.215, 5.914], [-2.015, -8.168, 5.94], [-2.015, -0.028, 5.94], [-2.015, -4.036, 5.939], [-2.015, -12.176, 5.939], [-6.05, -4.127, 5.914], [-6.05, -12.266, 5.914], [-2.011, -6.102, 6.118], [-2.011, -14.241, 6.118], [-8.111, -8.092, 6.132], [-8.111, -16.231, 6.132], [-8.111, -4.111, 6.132], [-8.111, -12.25, 6.132], [-6.13, -2.032, 6.062], [-6.13, -10.171, 6.062], [-4.105, -2.033, 7.646], [-4.105, -10.172, 7.646], [-8.143, -2.033, 7.68], [-8.143, -10.172, 7.68], [-5.843, -4.383, 7.849], [-5.843, -12.522, 7.849], [-5.844, -7.82, 7.849], [-5.844, -15.959, 7.849], [-2.254, -0.288, 7.866], [-2.254, -8.427, 7.866], [-2.255, -3.78, 7.866], [-2.255, -11.919, 7.866], [-8.049, -6.101, 7.774], [-8.049, -14.241, 7.774], [-3.907, -6.102, 7.86], [-3.907, -14.242, 7.86], [-1.764, -6.104, 9.518], [-1.764, -14.243, 9.518], [-8.105, -3.754, 9.659], [-8.105, -11.894, 9.659], [-8.106, -0.316, 9.66], [-8.106, -8.455, 9.66], [-5.722, -2.034, 9.631], [-5.722, -10.173, 9.631], [-1.977, -8.132, 9.923], [-1.977, -16.271, 9.923], [-6.075, -8.134, 9.916], [-6.075, -16.273, 9.916], [-6.074, -4.074, 9.916], [-6.074, -12.213, 9.916], [-1.978, -4.076, 9.923], [-1.978, -12.216, 9.923], [-6.416, -6.104, 10.115], [-6.416, -14.244, 10.115], [-4.029, -7.838, 10.154], [-4.029, -15.977, 10.154], [-4.029, -4.371, 10.154], [-4.029, -12.51, 10.154], [-2.215, -2.035, 10.237], [-2.215, -10.174, 10.237], [-0.026, -2.027, 11.782], [-0.019, -10.192, 11.78], [-4.143, -2.049, 11.834], [-4.147, -10.181, 11.829], [-1.784, -4.377, 11.947], [-1.695, -12.479, 11.953], [-1.758, -7.824, 11.94], [-1.699, -15.951, 11.913], [-6.306, -0.376, 11.91], [-6.265, -8.395, 11.982], [-6.262, -3.836, 11.996], [-6.29, -11.856, 11.913], [-3.948, -6.086, 11.983], [-3.879, -14.253, 11.983], [-8.04, -6.082, 12.05], [-8.02, -14.247, 12.036], [-5.786, -6.124, 13.796], [-5.855, -14.249, 13.575], [-4.044, -3.793, 13.921], [-3.97, -11.901, 13.68], [-3.999, -0.269, 13.614], [-4.033, -8.423, 13.892], [-1.655, -2.058, 13.707], [-1.632, -10.143, 13.733], [-6.084, -8.159, 14.011], [-6.034, -0.02, 13.965], [-6.097, -4.062, 14.073], [-6.018, -12.219, 13.976], [-1.991, -8.132, 13.967], [-1.976, -16.272, 13.983], [-1.992, -4.06, 13.994], [-1.953, -12.186, 13.999], [-2.311, -6.102, 14.105], [-2.245, -14.213, 14.19], [-8.092, -7.852, 14.175], [-8.074, -16.016, 14.178], [-8.108, -4.397, 14.158], [-8.068, -12.446, 14.226], [-6.289, -2.066, 14.377], [-6.266, -10.162, 14.294], [-4.097, -1.899, 15.876], [-4.175, -10.25, 15.841], [-0.156, -1.92, 15.884], [-0.047, -10.13, 15.822], [-6.039, -4.551, 16.237], [-5.662, -12.487, 15.912], [-6.005, -7.943, 16.309], [-5.7, -15.996, 15.908], [-2.202, -0.365, 15.924], [-2.058, -8.221, 16.044], [-2.062, -3.962, 16.087], [-2.126, -11.734, 16.078], [-8.083, -6.125, 15.955], [-7.767, -14.25, 15.936], [-4.079, -6.142, 15.847], [-3.994, -14.295, 15.93], [-5.844, -7.976, 18.206], [-10.25, -8.051, 17.85], [-6.174, -11.156, 18.715], [-10.217, -11.539, 17.932], [-6.141, -14.446, 18.8], [-10.216, -14.406, 18.733], [-6.162, -17.608, 18.718], [-10.207, -17.626, 18.709], [-6.061, -20.831, 18.126], [-10.242, -20.57, 17.894], [-8.673, -6.139, 18.805], [-3.745, -6.176, 18.723], [-8.483, -9.731, 18.825], [-3.86, -9.702, 18.787], [-8.152, -12.82, 18.705], [-4.156, -12.799, 18.666], [-8.177, -16.027, 18.682], [-4.112, -16.044, 18.645], [-8.147, -19.26, 18.743], [-4.115, -19.217, 18.76], [-8.108, -7.884, 20.726], [-4.157, -7.87, 20.704], [-8.159, -11.232, 20.772], [-4.126, -11.21, 20.75], [-8.198, -14.422, 20.724], [-4.092, -14.424, 20.695], [-8.189, -17.631, 20.729], [-4.096, -17.61, 20.729], [-8.126, -20.872, 20.759], [-4.145, -20.921, 20.73], [-6.17, -6.255, 20.295], [-10.199, -6.26, 20.687], [-6.15, -9.471, 20.526], [-10.207, -9.528, 20.618], [-6.135, -12.793, 20.733], [-10.242, -12.778, 20.662], [-6.138, -16.033, 20.738], [-10.231, -16.03, 20.704], [-6.128, -19.289, 20.655], [-10.228, -19.31, 20.643], [-6.14, -7.894, 22.713], [-10.218, -7.894, 22.713], [-6.14, -11.15, 22.713], [-10.218, -11.15, 22.713], [-6.14, -14.406, 22.713], [-10.218, -14.406, 22.713], [-6.14, -17.662, 22.713], [-10.218, -17.662, 22.713], [-6.14, -20.917, 22.713], [-10.218, -20.917, 22.713], [-8.179, -6.266, 22.713], [-4.101, -6.266, 22.713], [-8.179, -9.522, 22.713], [-4.101, -9.522, 22.713], [-8.179, -12.778, 22.713], [-4.101, -12.778, 22.713], [-8.179, -16.034, 22.713], [-4.101, -16.034, 22.713], [-8.179, -19.289, 22.713], [-4.101, -19.289, 22.713], [-8.179, -7.894, 24.818], [-4.101, -7.894, 24.818], [-8.179, -11.15, 24.818], [-4.101, -11.15, 24.818], [-8.179, -14.406, 24.818], [-4.101, -14.406, 24.818], [-8.179, -17.662, 24.818], [-4.101, -17.662, 24.818], [-8.179, -20.917, 24.818], [-4.101, -20.917, 24.818], [-6.14, -6.266, 24.818], [-10.218, -6.266, 24.818], [-6.14, -9.522, 24.818], [-10.218, -9.522, 24.818], [-6.14, -12.778, 24.818], [-10.218, -12.778, 24.818], [-6.14, -16.034, 24.818], [-10.218, -16.034, 24.818], [-6.14, -19.289, 24.818], [-10.218, -19.289, 24.818]]}, "notes_on_the_results": {"warnings": ["The ceramic's highest atom, from which the height is taken, is one O that stands 0.28 Å higher than the top of the bare face. It needn't have risen alone."]}, "run_times": ["search of a film's placings with PET-MAD (200 atoms): 251 s on 16 vCPUs (AMD EPYC).", "r²SCAN+rVV10 relaxation of a slab, 5 runs (80 to 200 atoms): 63 to 1,742 s each on 16 vCPUs (AMD EPYC, Intel Xeon).", "r²SCAN+rVV10 levels of a slab (200 atoms): 186 s on 16 vCPUs (AMD EPYC)."]}